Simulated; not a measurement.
{"formula": "Cs3Pb2I7", "space_group": "I4/mmm", "property": "orbital make-up of the electronic states", "method": {"name": "r²SCAN+rVV10, with Löwdin's projections of the states", "program": "our DFT code", "known_error": "In our tests on 61 crystals, our DFT code and VASP agreed within 0.05 eV on a centre and 1 point on a share nine times in ten, but another choice of orbitals often changes a share by 10 to 60% of itself, and typically moves a centre by 0.1 eV, or by 0.3 for an early metal's d and 0.7 for a metal's p."}, "notes": ["Our DFT code projects the states on free atoms' orbitals, made orthogonal by Löwdin's method, and our own script averages over energy, so counts and shares are approximate.", "A shell's centre is the mean energy of the middle 80% of its filled states, over all its element's atoms, and its marks are the means around their 10% and 90% points. Its count includes its share of the bonds, so a formally empty shell has one too.", "Energies are from the valence-band top, and states are counted down to −17 eV. A shell may have gaps between its marks, so its centre is a mean and needn't be a level. Weight in a distant band can pull a mark far out, and the centre too.", "The shares of the highest filled and the lowest empty state are means over any states that are degenerate with them. Those within 0.3 eV can differ, since a flatter band nearby can outweigh that state.", "The rest of the states lies in shells that aren't named, such as most elements' outer s, or in no orbital, as between the atoms. Most metals' empty p shells aren't projected on, so their neighbours' counts and shares take in part of that weight.", "The empty d shell of Cs isn't projected on, so the other atoms' shares take in part of that weight.", "These states are calculated without spin–orbit coupling, which would split Cs 5p, I 5p and Pb 6p.", "The remaining notes are on the crystal's structure and ground state.", "Without spin–orbit coupling, the gap in r²SCAN+rVV10 of a compound of Pb, Bi or Po can be far wider than the real one, as it is in PbTe and Bi₂Te₃.", "With spin–orbit coupling a gap in r²SCAN+rVV10 is usually too narrow, so it needn't be nearer the real one than the gap without."], "values": {"filled_shells": {"Cs 5p": {"electrons_per_atom": 6.0, "centre_eV": -8.16, "lower_mark_eV": -8.2, "upper_mark_eV": -8.1}, "Pb 6s": {"electrons_per_atom": 2.0, "centre_eV": -7.15, "lower_mark_eV": -9.8, "upper_mark_eV": -1.1}, "Pb 6p": {"electrons_per_atom": 1.7, "centre_eV": null, "lower_mark_eV": null, "upper_mark_eV": -1.7}, "I 5p": {"electrons_per_atom": 5.5, "centre_eV": -1.64, "lower_mark_eV": -3.0, "upper_mark_eV": -0.9}}, "shares_within_0.3_eV_of_the_valence_band_top_percent": {"I 5p": 71, "Pb 6s": 23, "Pb 6p": 4, "the rest": 2}, "shares_within_0.3_eV_of_the_conduction_band_bottom_percent": {"Pb 6p": 78, "I 5p": 7, "the rest": 14}, "shares_of_the_highest_filled_state_percent": {"I 5p": 72, "Pb 6s": 26, "the rest": 1}, "shares_of_the_lowest_empty_state_percent": {"Pb 6p": 82, "I 5p": 2, "the rest": 16}}, "structure": {"cell": {"a": 6.249, "c": 31.287}, "sites": [["Cs", "2a", 0, 0, 0], ["Cs", "4e", 0, 0, 0.1769], ["Pb", "4e", 0, 0, 0.3971], ["I", "2b", 0, 0, 0.5], ["I", "4e", 0, 0, 0.2973], ["I", "8g", 0, 0.5, 0.095]], "relaxed_in": "r²SCAN+rVV10", "starting_structure": "a calculated one from the Alexandria database"}, "ground_state": {"method": "r²SCAN+rVV10", "program": "our DFT code", "energy_above_hull_meV_per_atom": 49, "magnetic_order": "none"}, "notes_on_the_results": {"notes": ["Part of Pb 6p lies far down, among the s bands, which pull its lower mark down to −12.0 eV, and can pull its centre too, which comes out at −4.00 eV, so neither is given as a value.", "The highest energy at which Cs 5p holds most of the states is −8.03 eV, with no empty range between that and the next filled states."]}, "run_times": {"this_property": ["Our DFT code, r²SCAN+rVV10 single point with density of states (12 atoms, 4×4×4 k-mesh, 9×9×9 k-mesh for the density of states): 31 s on 16 vCPUs (AMD EPYC)."]}}